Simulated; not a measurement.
{"formula": "SrAlOsO6", "space_group": "P312", "property": "Mössbauer parameters", "of": {"nucleus": "189Os"}, "method": {"name": "r²SCAN", "program": "dft", "known_error": "These runs use the DFT code's usual PAW data, as the ground state did."}, "notes": ["The parameters are for atoms at rest. Velocities are for the γ ray of 36.2 keV. The coupling is eQVzz, for the ground level's tabulated quadrupole moment Q of +860 mb (Stone, IAEA, INDC(NDS)-0833, 2021).", "The hyperfine field rests on the calculated magnetic order, leaves out its orbital and dipolar parts, which can be as large, and isn't given as a value. It has hardly been tested at this nucleus, and may be several times off.", "The isomer shift is against a source of ¹⁸⁹Ir, from the density at the nucleus by a straight line that is fitted to the measured shifts of 5 sites. So few sites, none of them in an alloy, make the known error itself unsure, and three of them are complex ions, which we calculated in salts of our own choice. We haven't compared this nucleus's calculated couplings with measured ones.", "Spin–orbit coupling is left out, which can move the gradients at and beside Os. In our tests it moved some heavy elements' by next to nothing, and Bi's in Bi₂Se₃ by over half.", "The gradients are those of the magnetic state, whose order, uneven filling of the orbitals or slight distortion can give a site a gradient or an asymmetry that the structure's symmetry forbids.", "The gradient at Os depends on how its open d shell is filled, which spin–orbit coupling, left out here, can change. In our tests on four salts of Fe with nearly degenerate d orbitals, the splittings were mostly 1.6 to 3 times too large.", "The remaining notes are on the crystal's structure and ground state.", "The ground state's two gaps alone don't show whether spin–orbit coupling has inverted the bands.", "With spin–orbit coupling a gap in r²SCAN is usually too narrow, unless the bands are inverted, so it needn't be nearer the real one than the gap without.", "The magnetic orders were compared without spin–orbit coupling, which is strong on Os, and can change which is lowest.", "r²SCAN can choose the wrong magnetic order, or give one to a crystal that really has none."], "caution": "The crystal's structure or ground state is in some doubt; see the notes after the results.", "values": {"sites": {"Os": {"isomer_shift_mm_per_s": -1.89, "quadrupole_coupling_mm_per_s": -24.76, "Vzz_1e21_V_per_m2": -34.8, "asymmetry": 0.1, "Vzz_axis": "along c", "contact_hyperfine_field_T": null}}}, "structure": {"cell": {"a": 5.046, "c": 5.339}, "sites": [["Sr", "1a", 0, 0, 0], ["Al", "1d", "1/3", "2/3", 0.5], ["Os", "1f", "2/3", "1/3", 0.5], ["O", "6l", 0.3903, 0.0015, 0.6981]], "relaxed_in": "r²SCAN", "starting_structure": "a calculated one from the Alexandria database"}, "ground_state": {"method": "r²SCAN", "program": "dft", "energy_above_hull_meV_per_atom": 20, "magnetic_order": "antiferromagnetic"}, "notes_on_the_results": {"notes": ["At Os the calculation gives a contact hyperfine field of size 32.1 T.", "By Löwdin's projections in the DFT code, Os's d orbitals hold 5.45 electrons, and dxy + dx²−y² − (dxz + dyz)/2 − dz² is −0.31, with z along the axis of Vzz. These counts move charge from anions to cations, so they compare only between sites with like neighbours, and to about 0.03 electron. A positive imbalance makes Vzz more positive, but uneven p orbitals, which aren't counted, often outweigh it.", "The remaining notes are on the crystal's structure and ground state.", "Without a U, the gap in r²SCAN of a compound with moments on an open d shell can be several times too narrow."]}, "run_times": {"this_property": ["r²SCAN single point with electric field gradients (18 atoms, 256 k-points, spin-polarised): 2.4 min on 4 vCPUs (Intel Xeon).", "r²SCAN single point (18 atoms, 256 k-points, spin-polarised): 64 s on 16 vCPUs (Intel Xeon).", "Together these used 26 vCPU-minutes."]}}